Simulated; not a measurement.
{"formula": "C10H18O4Pb", "space_group": "P-1", "property": "band gap under pressure", "method": {"name": "r²SCAN+rVV10, from cells of slightly less and more volume with the shape and atoms relaxed, at 0 K", "program": "dft", "known_error": "In our tests of r²SCAN on nine mostly stiff crystals without moments, the gap's dE/d ln V was on average 1.0 eV from the measured one and its dE/dP 7 meV per GPa, though a soft crystal's error per GPa can be many times that."}, "notes": ["Its molecules, chains or layers are only weakly bound to one another, so the modulus, and any slope per GPa, is rough.", "The slopes leave out spin–orbit coupling, which can change them.", "The remaining notes are on the crystal's structure and ground state.", "The gap in r²SCAN+rVV10 is typically 20 to 30% too narrow, by our tests.", "With spin–orbit coupling a gap in r²SCAN+rVV10 is usually too narrow, so it needn't be nearer the real one than the gap without."], "caution": "Some of these results are doubtful; see the notes after them.", "values": {"gap_slope_with_pressure_meV_per_GPa": 64.3, "gap_slope_with_log_volume_eV": -0.87, "least_direct_gap_slope_with_log_volume_eV": 0.36, "hydrostatic_bulk_modulus_GPa": 13.5}, "structure": {"cell": {"a": 4.59, "b": 7.12, "c": 17.781, "alpha": 91.51, "beta": 95.51, "gamma": 90.38}, "sites": [["Pb", "2i", 0.2229, 0.2568, 0.0411], ["H", "2i", 0.0365, 0.7001, 0.4895], ["H", "2i", 0.0747, 0.1305, 0.3128], ["H", "2i", 0.1436, 0.13, 0.458], ["H", "2i", 0.1422, 0.8556, 0.2275], ["H", "2i", 0.2017, 0.3621, 0.3155], ["H", "2i", 0.2127, 0.5406, 0.6092], ["H", "2i", 0.1772, 0.863, 0.3721], ["H", "2i", 0.2631, 0.3662, 0.4616], ["H", "2i", 0.2683, 0.5365, 0.7553], ["H", "2i", 0.2633, 0.6212, 0.2295], ["H", "2i", 0.2662, 0.2658, 0.6966], ["H", "2i", 0.3354, 0.7743, 0.6114], ["H", "2i", 0.3214, 0.6346, 0.3769], ["H", "2i", 0.3278, 0.3011, 0.8445], ["H", "2i", 0.4102, 0.7617, 0.7552], ["H", "2i", 0.3996, 0.0363, 0.6993], ["H", "2i", 0.4185, 0.0584, 0.8413], ["H", "2i", 0.4818, 0.1757, 0.5761], ["C", "2i", 0.0024, 0.2766, 0.3155], ["C", "2i", 0.0687, 0.2755, 0.4587], ["C", "2i", 0.0786, 0.7268, 0.8281], ["C", "2i", 0.1381, 0.6866, 0.6114], ["C", "2i", 0.2034, 0.6842, 0.7544], ["C", "2i", 0.2829, 0.7668, 0.0883], ["C", "2i", 0.3378, 0.7678, 0.2295], ["C", "2i", 0.3797, 0.7829, 0.3727], ["C", "2i", 0.4679, 0.1838, 0.6982], ["C", "2i", 0.4925, 0.7989, 0.1582], ["O", "2i", 0.1741, 0.6056, 0.0742], ["O", "2i", 0.1779, 0.2098, 0.1728], ["O", "2i", 0.215, 0.9027, 0.0452], ["O", "2i", 0.2282, 0.6958, 0.8904]], "relaxed_in": "r²SCAN+rVV10", "starting_structure": "a measured one from the Crystallography Open Database"}, "ground_state": {"method": "r²SCAN+rVV10", "program": "dft", "energy_above_hull_meV_per_atom": 60, "band_gap_eV": 4.6, "band_gap_with_spin_orbit_eV": 4.34, "magnetic_order": "none"}, "notes_on_the_results": {"notes": ["With 2% less and more volume (steps of 0.02 in ln V), and the shape and atoms relaxed, the pressure changes by +0.30 and −0.24 GPa, which is a bulk modulus of 13.5 GPa. Each 1% of volume changes a by 0.50%, b by 0.28% and c by 0.23%, and the angles too.", "The r²SCAN+rVV10 gap changes by +20 meV when squeezed and by −15 meV when stretched, so dE/d ln V is −0.87 eV and dE/dP is 64.3 meV per GPa.", "The least direct gap changes by −6 meV when squeezed and by +9 meV when stretched, so its dE/d ln V is 0.36 eV and its dE/dP is −26.4 meV per GPa.", "A slope of under 1 eV in the volume is within the method's error, so even its sign is unsure.", "The remaining notes are on the crystal's structure and ground state.", "Its volume ends 5% smaller than in the measured structure from which it began. The calculation leaves out thermal and zero-point expansion."]}, "run_times": {"this_property": ["r²SCAN+rVV10 relaxation in a fixed cell, 11 runs (66 atoms, 80 k-points): from 34 s (2 steps) to 1.9 min (8 steps) on 16 vCPUs, summing to 13 min.", "r²SCAN+rVV10 single point with band energies, 3 runs (66 atoms, 16 k-points): from 15 s (bands at 42 k-points) to 18 s (bands at 50 k-points) on 16 vCPUs (AMD EPYC), summing to 48 s.", "Together these used 3.7 vCPU-hours."]}}